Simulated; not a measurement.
{"formula": "C", "space_group": "Fd-3m", "property": "lattice thermal conductivity", "of": {"temperature_K": 300}, "method": {"name": "the phonons' Boltzmann equation with three-phonon, four-phonon and isotope scattering, and wave-like tunnelling between branches, on forces from r²SCAN", "program": "The DFT code, phono3py 4.13 and FourPhonon 1.3, with our own scripts for the force constants", "known_error": "In our test of r²SCAN near 300 K on 44 crystals that are bonded in three dimensions, it lay typically 13% above single crystals' measured values and 50% above polycrystals', and one in ten was off by a factor of 2."}, "notes": ["The conductivity is a mean over directions, for the perfect lattice as it is at 0 K, whether or not that survives to this temperature.", "The force constants were fitted to the forces in 72 randomly displaced supercells.", "The strongest bonds set the cubic forces' share, which says little of a loosely held atom.", "The carriers' medians are weighted by the heat that each mode carries, and that of the free path needn't be the product of the other two. These medians follow whichever modes still carry the heat, so more scattering can raise them.", "Branches are counted from the lowest at each wavevector.", "The phonons' mesh has 9,261 wavevectors, and a listed mode's share of the heat is that of all its equivalent wavevectors together. The modes nearest Γ also stand for the longer waves that the mesh misses, so their shares, and those of the lowest frequencies, depend on the mesh.", "The grains' walls are taken to scatter every phonon.", "Wavevectors q are in the reciprocal axes of the conventional cell.", "The remaining notes are on the crystal's structure and ground state.", "A real form can lie above another if it is made at high pressure or temperature. DFT can also misrank two forms, as r²SCAN puts rutile above anatase, and hcp Co above bcc.", "The gap in r²SCAN is typically 20 to 30% too narrow, by our tests."], "caution": "The crystal's structure or ground state is in some doubt; see the notes after the results.", "structure": {"origin_choice": 2, "cell": {"a": 3.56}, "sites": [["C", "8a", 0.125, 0.125, 0.125]], "relaxed_in": "r²SCAN", "starting_structure": "a measured one from the Crystallography Open Database"}, "values": {"conductivity_W_per_m_K": 2300, "isotopically_pure_conductivity_W_per_m_K": 3300, "conductivity_in_100_nm_grains_W_per_m_K": 310, "lattice_thermal_diffusivity_mm2_per_s": 1300, "isochoric_heat_capacity_MJ_per_m3_K": 1.81, "heat_carriers": {"median_free_path_nm": 630, "median_speed_km_per_s": 11, "median_lifetime_ps": 50, "percent_of_heat_capacity_that_carries_half_the_heat": 12}, "frequency_below_which_heat_is_carried_cm-1": {"50%": 484, "90%": 811}, "percent_of_heat_by_frequency_cm-1": {"0 to 100": 4, "100 to 200": 14, "200 to 300": 9, "300 to 400": 12, "400 to 500": 13, "500 to 600": 14, "600 to 700": 14, "700 to 800": 10, "800 to 900": 7, "over 900": 4}, "percent_of_heat_by_branch": {"1": 41, "2": 33, "3": 26, "4": 0, "5": 0, "6": 0}, "modes_that_carry_the_most_heat": [{"branch": 3, "at": "q = (2/21, 0, 0)", "equivalent_wavevectors": 6, "frequency_cm-1": 159, "speed_km_per_s": 18, "lifetime_ps": 810, "percent_of_heat": 4.2}, {"branch": 1, "at": "q = (2/21, 2/21, 0)", "equivalent_wavevectors": 12, "frequency_cm-1": 147, "speed_km_per_s": 12, "lifetime_ps": 1100, "percent_of_heat": 3.9}, {"branch": 2, "at": "q = (1/21, 1/21, 1/21)", "equivalent_wavevectors": 8, "frequency_cm-1": 93, "speed_km_per_s": 12, "lifetime_ps": 560, "percent_of_heat": 1.9}, {"branch": 1, "at": "q = (1/21, 1/21, 1/21)", "equivalent_wavevectors": 8, "frequency_cm-1": 93, "speed_km_per_s": 12, "lifetime_ps": 560, "percent_of_heat": 1.9}, {"branch": 1, "at": "q = (1/7, 1/7, 1/21)", "equivalent_wavevectors": 24, "frequency_cm-1": 224, "speed_km_per_s": 11, "lifetime_ps": 330, "percent_of_heat": 1.8}, {"branch": 3, "at": "q = (1/21, 1/21, 1/21)", "equivalent_wavevectors": 8, "frequency_cm-1": 145, "speed_km_per_s": 19, "lifetime_ps": 170, "percent_of_heat": 1.4}, {"branch": 3, "at": "q = (1/7, 1/21, 1/21)", "equivalent_wavevectors": 24, "frequency_cm-1": 268, "speed_km_per_s": 18, "lifetime_ps": 82, "percent_of_heat": 1.4}, {"branch": 1, "at": "q = (1/7, 1/21, 1/21)", "equivalent_wavevectors": 24, "frequency_cm-1": 181, "speed_km_per_s": 12, "lifetime_ps": 140, "percent_of_heat": 1.2}], "heat_capacity_weighted_anharmonic_linewidth_percent_of_frequency": 0.026, "cubic_forces_at_classical_thermal_displacements_percent_of_harmonic": 6, "four_phonon_percent_of_heat_carrying_phonons_scattering": 1, "tunnelling_percent_of_conductivity": 0}, "measured": ["The measured thermal conductivity of the lattice is 2400 W/(m K), at room temperature, on a single crystal (Inyushkin et al., Physical Review B, 2018).", "Defects scatter too, so a real sample's value tends to lie below a perfect crystal's.", "Measured: thermal conductivity 2000 W/(m K) (diamond, 293 K).", "Measured: thermal conductivity 2000 W/(m K) (diamond, type I)."], "ground_state": {"method": "r²SCAN", "program": "dft", "energy_above_hull_meV_per_atom": 113, "magnetic_order": "none"}, "notes_on_the_results": {"notes": ["The conductivity would be 1% higher without four-phonon scattering, and 20% lower in the relaxation-time approximation.", "Our own correction for the longest sound waves, which phono3py's mesh samples poorly, gives 6% of the conductivity.", "A separate calculation of its harmonic spectrum, by frozen waves, found no imaginary mode at its own wavevectors.", "The remaining notes are on the crystal's structure and ground state.", "Another structure of this formula, a measured one (COD 1200018) in space group R-3m, whose strongest bonds, judged by their lengths, form layers, lies 113 meV per atom below the crystal."]}, "run_times": {"this_property": ["Drawing of randomly displaced supercells: 1 s on 4 vCPUs (AMD EPYC).", "r²SCAN single point, 72 runs: from 3 s (18 atoms, 60 k-points) to 15 s (32 atoms, 28 k-points) on 4 vCPUs, summing to 7.3 min.", "r²SCAN single point, 4 runs (30 atoms): from 5 s (4×4×4 k-mesh) to 10 s (108 k-points) on 16 vCPUs (AMD EPYC), summing to 29 s.", "phono3py and FourPhonon, phonon Boltzmann transport with three-phonon scattering and randomly sampled four-phonon processes, after a fit of force constants to given forces (2 atoms, 9,261 three-phonon q-points): 1.8 min on 16 vCPUs (AMD EPYC).", "Together these used 65 vCPU-minutes."]}}